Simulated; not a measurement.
{"formula": "K2Ni(SeO4)2·6H2O", "space_group": "P2_1/c", "property": "a calculation that gave no result", "of": {"calculation": "Bader's analysis"}, "method": {"name": "Bader's analysis, for the crystal as relaxed in r²SCAN+U (U = 2.4 eV on Ni)", "program": "dft"}, "notes": ["The remaining notes are on the crystal's structure and ground state.", "In our tests on oxides of divalent Mn or Ni, the gap in r²SCAN with a U was mostly too narrow, by up to 1.8 eV.", "r²SCAN+U can choose the wrong magnetic order, or give one to a crystal that really has none."], "caution": "The crystal's structure or ground state is in some doubt; see the notes after the results.", "structure": {"cell": {"a": 6.252, "b": 12.3, "c": 9.102, "beta": 104.12}, "sites": [["K", "4e", 0.3408, 0.1616, 0.6394], ["Ni", "2a", 0, 0, 0], ["H", "4e", 0.0058, 0.1864, 0.8628], ["H", "4e", 0.0718, 0.5973, 0.7624], ["H", "4e", 0.095, 0.1217, 0.2489], ["H", "4e", 0.3147, 0.082, 0.2103], ["H", "4e", 0.3324, 0.6396, 0.5283], ["H", "4e", 0.3365, 0.5542, 0.401], ["Se", "4e", 0.2761, 0.6329, 0.0859], ["O", "4e", 0.033, 0.675, 0.1055], ["O", "4e", 0.0364, 0.1119, 0.8347], ["O", "4e", 0.1654, 0.1093, 0.1652], ["O", "4e", 0.2499, 0.5667, 0.926], ["O", "4e", 0.2957, 0.5638, 0.4978], ["O", "4e", 0.3928, 0.5517, 0.2267], ["O", "4e", 0.4409, 0.7383, 0.0889]], "relaxed_in": "r²SCAN+U (U = 2.4 eV on Ni)", "starting_structure": "a calculated one from the Materials Project"}, "ground_state": {"method": "r²SCAN+U", "program": "dft", "energy_above_hull_meV_per_atom": 0, "magnetic_order": "ferromagnetic", "kind_of_order_is_decided_in_this_method": false}, "notes_on_the_results": {"notes": ["The DFT code has no result, since this run didn't finish.", "The remaining notes are on the crystal's structure and ground state.", "The magnetic order is undecided, since the lowest states are too close to rank with confidence."]}, "run_times": {"this_calculation": ["r²SCAN+U single point with Bader charges, stopped by an error, 3 runs (62 atoms, 63 k-points, spin-polarised): 6.4 to 18 min each on 16 vCPUs (AMD EPYC), summing to 31 min."]}}